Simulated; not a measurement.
{"formula": "CeNiIn2", "space_group": "Cmcm", "property": "a calculation that gave no result", "of": {"calculation": "relaxation and ground state"}, "method": {"name": "r²SCAN", "program": "dft"}, "structure": {"cell": {"a": 4.408, "b": 18.343, "c": 21.788}, "sites": [["Ce", "4c", 0, 0.0298, 0.25], ["Ce", "8f", 0, 0.0625, 0.0798], ["Ce", "8f", 0, 0.2709, 0.1279], ["Ni", "4c", 0, 0.1832, 0.25], ["Ni", "8f", 0, 0.1557, 0.5323], ["Ni", "8f", 0, 0.4848, 0.1578], ["In", "4c", 0, 0.3902, 0.25], ["In", "4c", 0, 0.7751, 0.25], ["In", "8f", 0, 0.0993, 0.6438], ["In", "8f", 0, 0.3001, 0.5327], ["In", "8f", 0, 0.3643, 0.6755], ["In", "8f", 0, 0.4327, 0.0431]], "relaxed_in": null, "starting_structure": "a measured one from the Crystallography Open Database"}, "notes_on_the_results": {"notes": ["It was stopped before it finished."]}, "run_times": {"relaxation_and_ground_state": ["The learned potential PET-OMat, first guess at the structure, which DFT may not use (40 atoms): 12 s on 4 vCPUs (AMD EPYC).", "r²SCAN single point, 29 runs (spin-polarised): from 9.2 min (40 atoms, 40 k-points, light settings) to 86 min (80 atoms, 20 k-points, light settings) on 16 vCPUs, summing to 13 h.", "r²SCAN single point, 22 runs (spin-polarised): from 10 min (40 atoms, 40 k-points, light settings) to 2.4 h (80 atoms, 20 k-points, light settings) on 32 vCPUs, summing to 15 h.", "r²SCAN relaxation, with its SCF unconverged, 3 runs (40 atoms, spin-polarised): from 7.1 min (20 k-points) to 25 min (54 k-points) on 16 vCPUs, summing to 57 min.", "r²SCAN relaxation, unfinished (40 atoms, 54 k-points, spin-polarised): 5.0 h on 32 vCPUs (Intel Xeon).", "r²SCAN relaxation, 2 runs (40 atoms, spin-polarised): 67 min (20 k-points, 5 steps) and 2.7 h (54 k-points, 4 steps) on 32 vCPUs (Intel Xeon).", "r²SCAN single point (40 atoms, 40 k-points, light settings): 31 s on 16 vCPUs (Intel Xeon).", "r²SCAN single point, with its SCF unconverged, 31 runs (40 atoms, 40 k-points, spin-polarised, light settings): 11 to 47 min each on 16 vCPUs, summing to 15 h.", "Together these used 1240 vCPU-hours."]}}